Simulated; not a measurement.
{"material": "Hf0.5Zr0.5O2 with Ca on 3.12% of the cation sites and compensating vacancies on 1.56% of the O sites, as a (001) film at -3% biaxial strain", "wanted": "its permittivity, stiffness and piezoelectric constants", "series": ["Hf0.5Zr0.5O2 with 1 X on cation sites and 1 anion vacancy, in a cell of 32 formula units, as a (001) film at -3% strain: the element X changes", "Hf0.5Zr0.5O2 with 1 Ca on cation sites and 1 anion vacancy, in a cell of 32 formula units, as a (001) film: the strain changes", "Fluorite oxides with 1 Ca on cation sites and 1 anion vacancy, in a cell of 32 formula units, as a (001) film at -3% strain: the host changes"], "method": "Plane-wave PAW DFT in our DFT code, at 0 K, in a neutral periodic cell of 32 formula units, Zr16Hf15CaO63, with a smooth cutoff centred at 570 eV (510 in HSE06). Structures were searched with the learned potential PET-MAD, and relaxed on the forces of r²SCAN+rVV10. The cations are in one fixed quasi-random arrangement. Vacancies and guest anions are on the lowest sites that a search of each stress-free phase found. The search for the tetragonal phase leans against forms in which Hf and Zr lose their eighth bond, so such a form can lie lower. The film is a bulk cell with no surfaces, whose plane is held at this strain from the same composition's stress-free polar phase (positive is tensile). It can stretch and shear out of that plane. The other phases are clamped to that plane, each in the lowest of the orientations that fit it best. One that wasn't found may last in an orientation that fits less well. Values in r²SCAN, PBEsol and LDA are each relaxed again in that functional, on its own lattice. Gaps are between the last filled and the first empty level on four k-points that include Γ, after a search for lower electronic states, and HSE06's are on the r²SCAN+rVV10 structures. Optical permittivities and Born charges are by perturbation theory, on k-points that our DFT code refines. The ions' harmonic response, the stiffness and the Berry phases are by finite differences on the k-point (¼, ¼, ¼).", "definitions": "Permittivities are relative and at fixed strain, stiffnesses are at fixed field, and piezoelectric constants are the proper ones. All are those of one domain, with no part from moving walls, hopping defects or a change of phase. Axes 1, 2 and 3 are x, y and z, which lie along or near each cell's a, b and c. In the polar phase a is the long axis, and c points along the polarisation as counted from the fluorite structure. The tetragonal phase has a cell like the fluorite's, and its fourfold axis is that of its largest shift, which is usually a. d33f is along the normal of the film, with the plane across it clamped. A mean is a third of the trace. Stiffnesses are the slopes of the stress in the strained state, and C13 is that of σ3. The effective polar frequency is that at which one vibration with all the Born charges' strength would give the ions' part of the permittivity. The shifts are means along axis 3, for a field or a strain along it, and linearity is tested only there. Coordinations are Hoppe's effective ones.", "known_errors": ["Mean errors of r²SCAN+rVV10 against measurements at room temperature, with marks that were set beforehand: monoclinic and polar fluorites' static permittivity, 17% on 4 values (mark 25%); bulk yttria-stabilised zirconia's static permittivity, 21% on 4 values (mark 20%) and 44% on 1 change with doping, which misses; doped tetragonal and cubic films' static permittivity, 41% on 6 values (mark 25%), which misses; yttria-stabilised zirconia's optical permittivity, 9% on 1 value (mark 10%).", "For HfO2 and its alloys alone, the sizes were off by these amounts: static permittivity −31 to +145% (8 values).", "For ZrO2 and its alloys alone, the sizes were off by these amounts: static permittivity −11 to +27% (6 values); optical permittivity +9% (1 value).", "Laboratories differ by up to about half on these permittivities. Stiffnesses, piezoelectric constants, strained films and uncompensated vacancies weren't checked against measurements.", "Against denser k-meshes, in one or two doped cells, the semilocal permittivities, stiffnesses and e33 moved by 0.2% at most, and the shears' e by under 2%, but the one k-point splits tetragonal HfO2's two equal principal values by up to 6%.", "In 16 polar cells VASP, along our DFT code's patterns of shifts, differed on average by 2.9% in the ions' part of ε33, 3.7% in e33 and 0.6% in C33.", "In 3 doped hafnias, the standard deviation between two or three quasi-random arrangements was 0 to 2% in the monoclinic phase's mean static permittivity, 1 to 5% in the polar one's, 18 to 39% in the tetragonal one's and 7 to 43% in e33.", "In 5 doped zirconias, the standard deviation between two or three quasi-random arrangements was 0 to 1% in the monoclinic phase's mean static permittivity, 1 to 10% in the polar one's, 2 to 7% in the tetragonal one's and 3 to 32% in e33."], "doubts": ["Some of these results are doubtful; see the notes after them."], "phases": {"polar orthorhombic (Pca2₁)": {"mean_static_permittivity": {"r²SCAN+rVV10": 21.4, "r²SCAN": 21.7, "PBEsol": 22.5, "LDA": 22.1}, "static_permittivity_normal_to_the_film": {"r²SCAN+rVV10": 24.5, "r²SCAN": 24.7, "PBEsol": 25.3, "LDA": 25.4}, "static_permittivity_11_22_33": {"r²SCAN+rVV10": [18.3, 21.3, 24.5], "r²SCAN": [18.7, 21.8, 24.7], "PBEsol": [19.3, 22.9, 25.3], "LDA": [18.6, 22.2, 25.4]}, "mean_optical_permittivity": {"r²SCAN+rVV10": 4.86, "r²SCAN": 4.84, "PBEsol": 5.29, "LDA": 5.29}, "e33_C_per_m2": {"r²SCAN+rVV10": -0.49, "r²SCAN": -0.24, "PBEsol": -0.38, "LDA": -0.66}, "e31_C_per_m2": {"r²SCAN+rVV10": -0.21, "r²SCAN": -0.31, "PBEsol": -0.17, "LDA": 0.25}, "e32_C_per_m2": {"r²SCAN+rVV10": -1.96, "r²SCAN": -1.83, "PBEsol": -1.84, "LDA": -2.03}, "e15_C_per_m2": {"r²SCAN+rVV10": 0.09, "r²SCAN": 0.07, "PBEsol": 0.1, "LDA": 0.19}, "e24_C_per_m2": {"r²SCAN+rVV10": 0.84, "r²SCAN": 0.84, "PBEsol": 0.89, "LDA": 0.96}, "d33f_pm_per_V": {"r²SCAN+rVV10": -1.17, "r²SCAN": -0.57, "PBEsol": -0.93, "LDA": -1.52}, "C11_C22_C33_GPa": {"r²SCAN+rVV10": [460, 387, 430], "r²SCAN": [451, 391, 430], "PBEsol": [440, 374, 416], "LDA": [457, 388, 439]}, "C23_C13_C12_GPa": {"r²SCAN+rVV10": [160, 154, 222], "r²SCAN": [160, 148, 215], "PBEsol": [157, 151, 216], "LDA": [166, 169, 239]}, "C44_C55_C66_GPa": {"r²SCAN+rVV10": [93, 99, 143], "r²SCAN": [92, 96, 141], "PBEsol": [85, 93, 136], "LDA": [88, 97, 141]}, "gap_eV": {"r²SCAN+rVV10": 4.04, "r²SCAN": 4.11, "PBEsol": 3.61, "LDA": 3.57, "HSE06": 5.19}, "lattice_constants_A": {"r²SCAN+rVV10": [5.095, 4.894, 5.191], "r²SCAN": [5.111, 4.904, 5.203], "PBEsol": [5.088, 4.888, 5.187], "LDA": [5.043, 4.851, 5.148]}, "what_explains_them_in_r²SCAN+rVV10": {"angles_deg": [89.8, 90.2, 90.0], "volume_per_cation_site_A3": 32.36, "density_g_per_cm3": 8.315, "by_element": {"Ca": {"coordination": 5.8, "bond_A": 2.267, "bader_charge_e": 1.57, "mean_born_charge_e": 2.57, "shift_against_O_pm_per_MV_per_cm": 1.02, "shift_against_O_pm_per_percent_of_strain": -1.35}, "Hf": {"coordination": 6.7, "bond_A": 2.105, "bader_charge_e": 2.72, "mean_born_charge_e": 5.22, "shift_against_O_pm_per_MV_per_cm": 0.76, "shift_against_O_pm_per_percent_of_strain": -0.6}, "Zr": {"coordination": 6.7, "bond_A": 2.119, "bader_charge_e": 2.68, "mean_born_charge_e": 5.31, "shift_against_O_pm_per_MV_per_cm": 0.84, "shift_against_O_pm_per_percent_of_strain": -0.61}, "O": {"coordination": 3.4, "bond_A": 2.112, "bader_charge_e": -1.35, "mean_born_charge_e": -2.63}}, "mean_stress_in_the_plane_GPa": -15.0, "anions'_mean_polar_shift_A": 0.295, "vacancies'_and_guest_anions'_sites": [{"what": "anion vacancy", "bonded_sites": ["Ca", "Hf", "Zr"], "nearest_dopant_A": 2.0}], "effective_polar_frequency_per_cm": 326, "ions'_part_of_the_permittivity_33": {"linear": 19.7, "between fields of ±1 MV/cm": 19.7}, "with_the_ions_clamped": {"e33_C_per_m2": 0.66, "C33_GPa": 456}, "ions'_part_of_e33_C_per_m2": {"linear": -1.15, "between strains of ±0.5%": -1.15}}}, "tetragonal (P4₂/nmc)": {"orientation": "It has its fourfold axis along the film's normal.", "mean_static_permittivity": {"r²SCAN+rVV10": 42.1, "r²SCAN": 50.6, "PBEsol": 44.8, "LDA": 35.4}, "static_permittivity_normal_to_the_film": {"r²SCAN+rVV10": 18.5, "r²SCAN": 18.6, "PBEsol": 19.9, "LDA": 19.9}, "static_permittivity's_principal_values": {"r²SCAN+rVV10": [18.5, 45.2, 62.7], "r²SCAN": [18.5, 52.3, 81.0], "PBEsol": [19.8, 47.9, 66.6], "LDA": [19.9, 38.5, 47.7]}, "mean_optical_permittivity": {"r²SCAN+rVV10": 4.88, "r²SCAN": 4.85, "PBEsol": 5.32, "LDA": 5.35}, "gap_eV": {"r²SCAN+rVV10": 4.35, "r²SCAN": 4.39, "PBEsol": 3.9, "LDA": 3.88, "HSE06": 5.5}, "lattice_constants_A": {"r²SCAN+rVV10": [5.095, 4.894, 5.227], "r²SCAN": [5.111, 4.904, 5.253], "PBEsol": [5.088, 4.888, 5.213], "LDA": [5.043, 4.851, 5.146]}, "share_of_Hf_and_Zr_with_eight_bonds_of_those_that_vacancies_allow": {"r²SCAN+rVV10": 1.0, "r²SCAN": 1.0, "PBEsol": 1.0, "LDA": 1.0}, "what_explains_them_in_r²SCAN+rVV10": {"angles_deg": [90.1, 90.0, 90.0], "volume_per_cation_site_A3": 32.59, "density_g_per_cm3": 8.257, "by_element": {"Ca": {"coordination": 6.7, "bond_A": 2.292, "bader_charge_e": 1.57, "mean_born_charge_e": 2.55, "shift_against_O_pm_per_MV_per_cm": 0.54}, "Hf": {"coordination": 6.5, "bond_A": 2.119, "bader_charge_e": 2.73, "mean_born_charge_e": 5.28, "shift_against_O_pm_per_MV_per_cm": 0.51}, "Zr": {"coordination": 6.7, "bond_A": 2.138, "bader_charge_e": 2.69, "mean_born_charge_e": 5.4, "shift_against_O_pm_per_MV_per_cm": 0.5}, "O": {"coordination": 3.3, "bond_A": 2.132, "bader_charge_e": -1.36, "mean_born_charge_e": -2.67}}, "mean_stress_in_the_plane_GPa": -9.4, "anions'_mean_tetragonal_shift_along_a_b_c_A": [0.01, 0.01, 0.25], "vacancies'_and_guest_anions'_sites": [{"what": "anion vacancy", "bonded_sites": ["Ca", "Hf", "Hf", "Zr"], "nearest_dopant_A": 2.0}], "effective_polar_frequency_per_cm": 217, "ions'_part_of_the_permittivity_33": {"linear": 13.8, "between fields of ±1 MV/cm": 13.9}}}, "monoclinic (P2₁/c)": {"orientation": "It has its long axis (when stress-free) along the film's normal and its twofold axis in the film's plane.", "mean_static_permittivity": {"r²SCAN+rVV10": 17.3, "r²SCAN": 17.6, "PBEsol": 18.1, "LDA": 17.2}, "static_permittivity_normal_to_the_film": {"r²SCAN+rVV10": 15.1, "r²SCAN": 15.3, "PBEsol": 15.6, "LDA": 14.9}, "static_permittivity's_principal_values": {"r²SCAN+rVV10": [14.8, 18.0, 19.0], "r²SCAN": [14.9, 18.5, 19.3], "PBEsol": [15.4, 18.9, 19.9], "LDA": [14.7, 18.0, 19.1]}, "mean_optical_permittivity": {"r²SCAN+rVV10": 4.72, "r²SCAN": 4.68, "PBEsol": 5.12, "LDA": 5.14}, "gap_eV": {"r²SCAN+rVV10": 4.14, "r²SCAN": 4.25, "PBEsol": 3.73, "LDA": 3.65, "HSE06": 5.28}, "lattice_constants_A": {"r²SCAN+rVV10": [5.095, 4.894, 5.407], "r²SCAN": [5.111, 4.904, 5.441], "PBEsol": [5.088, 4.888, 5.416], "LDA": [5.043, 4.851, 5.365]}, "what_explains_them_in_r²SCAN+rVV10": {"angles_deg": [97.6, 90.0, 90.0], "volume_per_cation_site_A3": 33.41, "density_g_per_cm3": 8.052, "by_element": {"Ca": {"coordination": 5.7, "bond_A": 2.243, "bader_charge_e": 1.56, "mean_born_charge_e": 2.59, "shift_against_O_pm_per_MV_per_cm": 0.47}, "Hf": {"coordination": 6.5, "bond_A": 2.098, "bader_charge_e": 2.71, "mean_born_charge_e": 5.17, "shift_against_O_pm_per_MV_per_cm": 0.41}, "Zr": {"coordination": 6.5, "bond_A": 2.11, "bader_charge_e": 2.67, "mean_born_charge_e": 5.24, "shift_against_O_pm_per_MV_per_cm": 0.43}, "O": {"coordination": 3.3, "bond_A": 2.106, "bader_charge_e": -1.35, "mean_born_charge_e": -2.6}}, "mean_stress_in_the_plane_GPa": -14.3, "vacancies'_and_guest_anions'_sites": [{"what": "anion vacancy", "bonded_sites": ["Ca", "Hf", "Zr"], "nearest_dopant_A": 2.0}], "effective_polar_frequency_per_cm": 370, "ions'_part_of_the_permittivity_33": {"linear": 10.6, "between fields of ±1 MV/cm": 10.6}}}}, "changes": {"from": "Hf0.5Zr0.5O2 with Ca on 3.12% of the cation sites and compensating vacancies on 1.56% of the O sites, as a (001) film at 0% biaxial strain", "the polar phase's static permittivity normal to the film": {"r²SCAN+rVV10": -0.2, "r²SCAN": -0.7, "PBEsol": -0.3, "LDA": 1.2, "methods_agree_on_the_sign": "no"}, "the polar phase's e33, in C/m²": {"r²SCAN+rVV10": 0.89, "r²SCAN": 0.97, "PBEsol": 0.9, "LDA": 0.82, "methods_agree_on_the_sign": "yes"}, "the polar phase's d33 with its plane clamped, in pm/V": {"r²SCAN+rVV10": 2.42, "r²SCAN": 2.57, "PBEsol": 2.55, "LDA": 2.34, "methods_agree_on_the_sign": "yes"}, "the monoclinic phase's static permittivity normal to the film, with its long axis (when stress-free) along the film's normal and its twofold axis in the film's plane": {"r²SCAN+rVV10": -0.4, "r²SCAN": -0.6, "PBEsol": -0.6, "LDA": -0.3, "methods_agree_on_the_sign": "yes"}}, "r²SCAN+rVV10_structure_of_the_polar_phase": {"cell_A": [[10.191, 0.0, 0.0], [0.0, 9.787, 0.0], [-0.038, 0.03, 10.382]], "fractional_positions": {"Ca": "0.9906 0.9975 0.9924", "Hf": "0.9810 0.9881 0.5041; 0.0155 0.7614 0.2520; 0.9814 0.4920 0.5018; 0.0164 0.2599 0.7451; 0.7318 0.7595 0.5006; 0.7298 0.2583 0.5003; 0.5174 0.7594 0.7504; 0.5164 0.7610 0.2507; 0.4886 0.4942 0.9984; 0.4820 0.4902 0.4976; 0.5190 0.2593 0.7486; 0.2631 0.9863 0.2530; 0.2305 0.7600 0.0021; 0.2313 0.7597 0.5008; 0.2512 0.2632 0.9880", "Zr": "0.0142 0.7597 0.7524; 0.9862 0.4852 0.9987; 0.0091 0.2634 0.2658; 0.7661 0.9881 0.7487; 0.7690 0.9882 0.2507; 0.7375 0.7629 0.0019; 0.7660 0.4887 0.7511; 0.7653 0.4931 0.2489; 0.7335 0.2571 0.0026; 0.4809 0.9877 0.0011; 0.4820 0.9878 0.5010; 0.5154 0.2590 0.2504; 0.2637 0.9852 0.7534; 0.2666 0.4937 0.7462; 0.2637 0.4919 0.2435; 0.2349 0.2581 0.4977", "O": "0.8678 0.8494 0.8721; 0.8775 0.8479 0.6237; 0.8710 0.8501 0.3788; 0.8744 0.8423 0.1318; 0.9373 0.5810 0.8173; 0.8136 0.5862 0.5665; 0.9351 0.5861 0.3191; 0.8139 0.5816 0.0599; 0.8736 0.3424 0.8758; 0.8780 0.3501 0.6242; 0.8662 0.3535 0.3794; 0.8852 0.3526 0.1286; 0.9354 0.0838 0.7873; 0.8084 0.0821 0.5566; 0.9386 0.0843 0.3203; 0.8222 0.0993 0.0820; 0.6169 0.8974 0.8768; 0.6277 0.8951 0.6250; 0.6186 0.8964 0.3759; 0.6280 0.9008 0.1261; 0.6860 0.6627 0.8141; 0.5626 0.6616 0.5656; 0.6846 0.6634 0.3180; 0.5651 0.6637 0.0705; 0.6205 0.3979 0.8740; 0.6285 0.3971 0.6241; 0.6181 0.3981 0.3753; 0.6317 0.3967 0.1242; 0.6831 0.1602 0.8198; 0.5624 0.1610 0.5704; 0.6844 0.1630 0.3189; 0.5590 0.1622 0.0658; 0.3709 0.8479 0.8768; 0.3776 0.8491 0.6270; 0.3691 0.8489 0.3761; 0.3788 0.8511 0.1262; 0.4374 0.5875 0.8162; 0.3143 0.5863 0.5644; 0.4338 0.5857 0.3123; 0.3135 0.5822 0.0612; 0.3755 0.3549 0.8691; 0.3814 0.3503 0.6218; 0.3667 0.3536 0.3703; 0.3857 0.3543 0.1195; 0.4278 0.0922 0.8222; 0.3119 0.0853 0.5692; 0.4328 0.0860 0.3175; 0.2961 0.0853 0.0688; 0.1259 0.8868 0.8717; 0.1277 0.8970 0.6252; 0.1191 0.8976 0.3788; 0.1323 0.8891 0.1319; 0.1833 0.6561 0.8234; 0.0657 0.6605 0.5698; 0.1860 0.6608 0.3215; 0.0712 0.6471 0.0813; 0.1248 0.3939 0.8734; 0.1298 0.3960 0.6232; 0.1176 0.4008 0.3743; 0.1290 0.3560 0.1181; 0.1736 0.1530 0.8340; 0.0629 0.1650 0.5612; 0.1823 0.1612 0.3136"}}, "notes_on_the_results": {"doubts": ["The methods disagree widely on the polar phase's e33, in C/m²: from -0.66 to -0.24."]}, "run_times": ["one phase's search with PET-MAD, and its r²SCAN+rVV10 relaxations in our DFT code, 3 runs (95 atoms): 472 to 673 s each on 4 vCPUs (AMD EPYC).", "one phase's search with PET-MAD, and its r²SCAN+rVV10 relaxations in our DFT code, 3 runs (95 atoms): 590 to 1,316 s each on 8 vCPUs (AMD EPYC).", "one phase's r²SCAN+rVV10 relaxations in our DFT code as a clamped film, with starts and steps from PET-MAD, 3 runs (95 atoms): 165 to 538 s each on 8 vCPUs (AMD EPYC).", "r²SCAN+rVV10 relaxations and responses to fields and strains, for 3 phases, in our DFT code (95 atoms): 4,436 s on 16 vCPUs (AMD EPYC).", "the phases relaxed again in r²SCAN, in our DFT code, with steps from PET-MAD (95 atoms): 220 s on 8 vCPUs (AMD EPYC).", "r²SCAN relaxations and responses to fields and strains, for 3 phases, in our DFT code (95 atoms): 3,004 s on 16 vCPUs (Intel Xeon).", "the phases relaxed again in PBEsol, in our DFT code, with steps from PET-MAD (95 atoms): 167 s on 8 vCPUs (AMD EPYC).", "PBEsol relaxations and responses to fields and strains, for 3 phases, in our DFT code (95 atoms): 1,767 s on 16 vCPUs (AMD EPYC).", "the phases relaxed again in LDA, in our DFT code, with steps from PET-MAD (95 atoms): 256 s on 8 vCPUs (AMD EPYC).", "LDA relaxations and responses to fields and strains, for 3 phases, in our DFT code (95 atoms): 1,483 s on 16 vCPUs (AMD EPYC).", "HSE06 single points in our DFT code, with a search for lower electronic states (95 atoms): 26 s on one H200."]}